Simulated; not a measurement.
{"formula": "InAm2NbO7", "space_group": "Imma", "property": "electric field gradients and quadrupole couplings", "method": {"name": "r²SCAN", "program": "dft", "known_error": "In our tests on 74 crystals, none a known magnet or with a U, 83 quadrupole couplings lay typically 10% from the measured ones, but small ones can be far off, and in four salts with nearly degenerate d orbitals Fe's Mössbauer splittings were mostly 1.6 to 3 times too large."}, "notes": ["The gradients are for atoms at rest. Vzz is the tensor's principal value of largest size. A coupling is the size of eQVzz/h, for the isotope's tabulated quadrupole moment Q (Stone, IAEA, INDC(NDS)-0833, 2021). A site's number counts its element's sites in the structure's order.", "Spin–orbit coupling is left out, which can move the gradients at and beside In and Am. In our tests it moved some heavy elements' by next to nothing, and Bi's in Bi₂Se₃ by over half.", "The gradients are those of the magnetic state, whose order, uneven filling of the orbitals or slight distortion can give a site a gradient or an asymmetry that the structure's symmetry forbids. Where it makes a site's atoms differ, the largest is given. An NQR line leaves out the hyperfine field of that order, which would split it.", "The remaining notes are on the crystal's structure and ground state.", "Nearly all the compounds of Am from which the hull is built are copies of like elements' compounds, so a missing competing phase is likelier than usual.", "A partly filled 5f shell has several states in r²SCAN, and a calculation can end in one that is up to 0.1 eV per atom above the lowest, with another gap and another ranking of the magnetic orders. In our tests against measurement, r²SCAN bound trivalent americium too weakly, by about 0.8 eV for each Am atom, and tetravalent by 0.4. So it can make americium divalent where it really isn't.", "The ground state's moments on americium are the spins alone, without the orbital moments that spin–orbit coupling brings. In trivalent americium, the usual kind, the orbital moment cancels the spin, so americium may really have no moment.", "r²SCAN puts the filled 5f levels of americium too high and the empty ones too low, so the real gap may be much wider than r²SCAN's, as it was by 1.5 to 2 eV in our tests of three dioxides.", "The ground state's two gaps alone don't show whether spin–orbit coupling has inverted the bands.", "r²SCAN can choose the wrong magnetic order, or give one to a crystal that really has none."], "caution": "Some of these results are doubtful; see the notes after them.", "values": {"sites": {"In": {"Vzz_1e21_V_per_m2": 11.6, "asymmetry": 0.68, "Vzz_axis": "at 77° to its shortest bond (to O)", "isotope": "115In", "quadrupole_coupling_size_MHz": 217, "highest_NQR_line_MHz": 34.8}, "Am1": {"Vzz_1e21_V_per_m2": null}, "Am2": {"Vzz_1e21_V_per_m2": null}, "Nb": {"Vzz_1e21_V_per_m2": 11.1, "asymmetry": 0.36, "isotope": "93Nb", "quadrupole_coupling_size_MHz": 86.1, "highest_NQR_line_MHz": 14.2}, "O1": {"Vzz_1e21_V_per_m2": -3.98, "asymmetry": 0.19, "isotope": "17O", "quadrupole_coupling_size_MHz": 2.46, "highest_NQR_line_MHz": 0.733}, "O2": {"Vzz_1e21_V_per_m2": 1.61, "asymmetry": 0.73, "isotope": "17O", "quadrupole_coupling_size_MHz": 0.998, "highest_NQR_line_MHz": 0.276}, "O3": {"Vzz_1e21_V_per_m2": -0.28, "asymmetry": 0.42, "isotope": "17O", "quadrupole_coupling_size_MHz": 0.174, "highest_NQR_line_MHz": 0.05}, "O4": {"Vzz_1e21_V_per_m2": 3.09, "asymmetry": 0.11, "isotope": "17O", "quadrupole_coupling_size_MHz": 1.91, "highest_NQR_line_MHz": 0.573}}}, "structure": {"cell": {"a": 7.362, "b": 7.604, "c": 10.609}, "sites": [["In", "4c", 0.25, 0.25, 0.25], ["Am", "4a", 0, 0, 0], ["Am", "4d", 0.25, 0.25, 0.75], ["Nb", "4b", 0, 0, 0.5], ["O", "4e", 0, 0.25, 0.1473], ["O", "4e", 0, 0.25, 0.5582], ["O", "4e", 0, 0.25, 0.8719], ["O", "16j", 0.1991, 0.0283, 0.3758]], "relaxed_in": "r²SCAN", "starting_structure": "a guess, made by putting other elements into another crystal's structure, with its cell estimated from like compounds, by learned potentials and a fit to DFT's volumes"}, "ground_state": {"method": "r²SCAN", "program": "dft", "energy_above_hull_meV_per_atom": 8, "magnetic_order": "ferromagnetic"}, "notes_on_the_results": {"notes": ["In 10²¹ V/m², Vzz comes out as −30.0 (asymmetry 0.98) at Am1 and +44.2 (asymmetry 0.99) at Am2. That isn't given as a value, since the f shell may be partly filled, and this calculation can't be relied on for which of its orbitals are filled.", "By Löwdin's projections, In's p orbital along the axis of Vzz holds 0.36 electrons, and the two across it 0.40 each on average. These counts move charge from anions to cations, so they compare only between sites with like neighbours, and to about 0.03 electron. In our tests an imbalance of under 0.2 electron followed the gradient poorly.", "Where the asymmetry is near 1, Vzz's sign and axis say little."]}, "run_times": {"this_property": ["r²SCAN single point with electric field gradients (22 atoms, 128 k-points, spin-polarised): 74 s on 16 vCPUs (Intel Xeon).", "r²SCAN single point (22 atoms, 128 k-points, spin-polarised): 45 s on 16 vCPUs (Intel Xeon).", "Together these used 32 vCPU-minutes."]}}